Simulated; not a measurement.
{"formula": "Sn5Te4S", "space_group": "R3m", "property": "spin–orbit splittings at the band edges", "method": {"name": "r²SCAN with spin–orbit coupling", "program": "dft", "known_error": "In our tests on 11 semiconductors with no atom heavier than tellurium, r²SCAN's split-off energies were typically 5% under the measured ones (in Carrier and Wei, arXiv:cond-mat/0403409), while its gaps are usually too narrow, and its spin splittings have had only one test against measurement (Sakano et al., arXiv:1205.3005)."}, "notes": ["The bands, and so the gap, were made self-consistent with spin–orbit coupling, with no atom moved."], "caution": "The crystal's structure or ground state is in some doubt; see the notes after the results.", "structure": {"cell": {"a": 4.398, "c": 53.9}, "sites": [["Sn", "3a", 0, 0, 0], ["Sn", "3a", 0, 0, 0.1944], ["Sn", "3a", 0, 0, 0.3886], ["Sn", "3a", 0, 0, 0.5972], ["Sn", "3a", 0, 0, 0.7915], ["Te", "3a", 0, 0, 0.0882], ["Te", "3a", 0, 0, 0.2967], ["Te", "3a", 0, 0, 0.4911], ["Te", "3a", 0, 0, 0.8939], ["S", "3a", 0, 0, 0.6918]], "relaxed_in": "r²SCAN+rVV10", "starting_structure": "a calculated one, made by putting other elements into a structure from the Materials Project or the Crystallography Open Database and relaxing it with the learned potential PET-OMat"}, "values": {"r²SCAN_gap_without_the_coupling_eV": 0.11, "r²SCAN_gap_with_the_coupling_eV": 0.0}, "ground_state": {"method": "r²SCAN+rVV10", "program": "dft", "energy_above_hull_meV_per_atom": 29, "magnetic_order": "none"}, "notes_on_the_results": {"notes": ["With the coupling any gap is under 0.05 eV in this functional, so there are no band edges to tell of.", "The remaining notes are on the crystal's structure and ground state.", "In r²SCAN+rVV10, a gap as narrow as this crystal's is often half the real one, or less."]}, "run_times": {"this_property": ["r²SCAN single point, 2 runs (10 atoms): 8 s (49 k-points) and 20 s (169 k-points) on 4 vCPUs (Intel Xeon).", "r²SCAN single point with band energies, 4 runs (10 atoms, 100 k-points): from 13 s (bands at 12 k-points) to 31 s (bands at 56 k-points) on 4 vCPUs, summing to 99 s.", "r²SCAN+SOC single point with band energies (10 atoms, 64 k-points, with a search for the band edges over many further k-points): 99 s on 16 vCPUs (AMD EPYC).", "Together these used 35 vCPU-minutes."]}}